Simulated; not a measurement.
{"formula": "Rh3Bi2Se2", "space_group": "C2/m", "property": "surface energy and work function", "of": {"face": "(0 0 1)", "termination": "2 Se, with RhBi at 0.51 Å beneath it as cut"}, "method": {"name": "r²SCAN on a slab", "program": "dft", "known_error": "In our r²SCAN tests, work functions were 0.2 eV too low on average and up to 0.7 (37 faces of 16 crystals), and five elements' mean surface energies within 21% of measurement; compounds' are untested."}, "notes": ["The surface stress is rough: in our test on one face of a metal, it went from 0.8 to 1.9 N/m with the mesh and the thickness.", "The slab is bare and stoichiometric. A learned potential (PET-OMat) chose its cut and starting positions, from which r²SCAN relaxed it. A reconstruction may have been missed, and no other thickness was tried.", "The values leave out spin–orbit coupling."], "caution": "Some of these results are doubtful; see the notes after them.", "structure": {"cell": {"a": 11.469, "b": 8.406, "c": 8.357, "beta": 132.49}, "sites": [["Rh", "4e", 0.25, 0.25, 0], ["Rh", "4g", 0, 0.2376, 0], ["Rh", "4i", 0.255, 0, 0.7696], ["Bi", "4i", 0.0087, 0, 0.7617], ["Bi", "4i", 0.4848, 0, 0.213], ["Se", "8j", 0.2181, 0.2796, 0.683]], "relaxed_in": "r²SCAN", "starting_structure": "a calculated one from the Materials Cloud three-dimensional crystals database, as copied in the data set Massive Atomic Diversity", "slab": {"atoms": 28, "thickness_A": 12.3, "surface_cell": {"a": 7.11, "b": 7.11, "gamma": 107.5}}}, "values": {"surface_energy_J_per_m2": 0.16, "work_function_eV": 4.42, "tensile_surface_stress_averaged_over_directions_N_per_m": 0.8, "outer_atoms_move_out_from_slab_middle_A": {"Se": 0.1}}, "ground_state": {"method": "r²SCAN", "program": "dft", "energy_above_hull_meV_per_atom": 41, "magnetic_order": "none"}, "notes_on_the_results": {"notes": ["The atoms of so soft a crystal can stay where the learned potential left them, with forces under the limit, so the outer atoms' moves are unsure.", "The cut breaks 4.1 Rh–Bi (3.27 Å) bonds per nm², besides 16.6 Bi–Se (3.44 to 3.61 Å) contacts, for the two new faces together."]}, "run_times": {"this_property": ["The learned potential PET-OMat, first guess at the structure, which DFT may not use (14 atoms): 14 s on 4 vCPUs (AMD EPYC).", "The learned potential PET-OMat, screening and relaxations of candidate slabs (at most 112 atoms, 14 faces): 5.5 min on 16 vCPUs (AMD EPYC).", "r²SCAN relaxation in a fixed cell (28 atoms, 36 k-points, cell with vacuum, 4 steps): 85 s on 4 vCPUs (AMD EPYC 9R45).", "r²SCAN single point, 2 runs: 3.2 min (14 atoms, 704 k-points) and 3.3 min (28 atoms, 64 k-points, cell with vacuum) on 4 vCPUs (Intel Xeon).", "Together these used 2.0 vCPU-hours."]}}